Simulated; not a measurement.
{"formula": "InTiSbO6", "space_group": "P-31c", "property": "Seebeck coefficient against doping and temperature", "of": {"carriers": "holes"}, "method": {"name": "Boltzmann equation at a constant relaxation time, on r²SCAN's bands with spin–orbit coupling", "program": "The DFT code and BoltzTraP2 26.3.1", "known_error": "In our only tests with gaps over 1 eV in r²SCAN, on three oxides and TiCoSb, whose gaps reach 2.2 eV, it fell short of all 14 measured coefficients, typically by a third. Our checks add no k-points between the lines that a note describes, so a value can occasionally be off by several times what they show, above all where many bands cross near an edge, as in a supercell."}, "notes": ["Each mass is that of one parabolic band with as many holes and the same conductivity or Seebeck coefficient.", "The values without an axis are for grains of all orientations side by side.", "While one sign of carrier conducts, the coefficient depends on how the relaxation time changes with energy, and not on its length. The second set of values has scattering in proportion to the density of states, which in doped crystals missed measurements by more, nearly always falling short, and sometimes had the wrong sign.", "Doping only moves the Fermi level in the static crystal's bands, which is crude at 10²¹ per cm³. Phonon drag and polarons are left out, and whether the crystal can be so doped or so heated isn't calculated.", "The remaining notes are on the crystal's structure and ground state.", "In a wide-gap oxide of Ti, V, Nb, Ta, Mo or W, the gap in r²SCAN is typically 0 to 15% below the measured edge of absorption, by our tests."], "caution": "Some of these results are doubtful; see the notes after them.", "structure": {"cell": {"a": 5.147, "c": 9.165}, "sites": [["In", "2b", 0, 0, 0], ["Ti", "2c", "1/3", "2/3", 0.25], ["Sb", "2d", "2/3", "1/3", 0.25], ["O", "12i", 0.0027, 0.3555, 0.1345]], "relaxed_in": "r²SCAN", "starting_structure": "a calculated one from the Alexandria database"}, "values": {"net_doping_per_cm3": [1e+18, 1e+19, 1e+20, 1e+21], "seebeck_coefficient_microvolt_per_K": {"300 K": [828, 629, 431, 233], "600 K": [879, 680, 482, 283], "900 K": [903, 705, 506, 307]}, "seebeck_coefficient_with_scattering_by_density_of_states_microvolt_per_K": {"300 K": [827, 629, 431, 238], "600 K": [896, 698, 499, 302], "900 K": [925, 727, 528, 330]}, "seebeck_coefficient_by_axis_microvolt_per_K": {"a": {"300 K": [830, 631, 433, 234], "600 K": [874, 676, 477, 278], "900 K": [897, 699, 500, 301]}, "c": {"300 K": [826, 628, 430, 233], "600 K": [882, 684, 485, 287], "900 K": [907, 709, 510, 311]}}, "conductivity_over_relaxation_time_1e18_per_ohm_m_s": {"300 K": [0.0054, 0.054, 0.54, 5.2], "600 K": [0.0044, 0.044, 0.44, 4.3], "900 K": [0.0038, 0.038, 0.38, 3.8]}, "conductivity_over_relaxation_time_by_axis_1e18_per_ohm_m_s": {"a": {"300 K": [0.0033, 0.033, 0.33, 3.2], "600 K": [0.0026, 0.026, 0.26, 2.5], "900 K": [0.0022, 0.022, 0.22, 2.2]}, "c": {"300 K": [0.0097, 0.097, 0.97, 9.2], "600 K": [0.0079, 0.079, 0.79, 7.7], "900 K": [0.0071, 0.071, 0.71, 7.0]}}, "fermi_level_below_the_valence_band_top_eV": {"300 K": [-0.2, -0.14, -0.08, -0.02], "600 K": [-0.44, -0.32, -0.2, -0.08], "900 K": [-0.69, -0.51, -0.33, -0.15]}, "conductivity_mass_in_electron_masses": {"300 K": [5.2, 5.2, 5.2, 5.4], "600 K": [6.5, 6.5, 6.5, 6.6], "900 K": [7.3, 7.3, 7.3, 7.5]}, "seebeck_mass_in_electron_masses": {"300 K": [13, 13, 13, 13], "600 K": [9.9, 9.9, 9.9, 9.6], "900 K": [8.0, 8.0, 7.9, 7.8]}, "highest_power_factor_over_relaxation_time_1e10_W_per_m_K2_s": {"300 K": 28, "600 K": 34, "900 K": 36}, "doping_at_that_power_factor_per_cm3": {"300 K": 1e+21, "600 K": 1e+21, "900 K": 1e+21}, "seebeck_coefficient_at_that_power_factor_microvolt_per_K": {"300 K": 233, "600 K": 283, "900 K": 307}, "gap_of_these_bands_eV": 3.2}, "ground_state": {"method": "r²SCAN", "program": "dft", "energy_above_hull_meV_per_atom": 48, "magnetic_order": "none"}, "notes_on_the_results": {"notes": ["The holes are so heavy that they may hop rather than move in bands, which the calculation assumes.", "The bands have a gap of 3.20 eV, against a gap of 3.19 eV without spin–orbit coupling.", "Within 0.3 eV of their top, the valence bands have maxima at a point near k = (0.19, 0.1, 0.02) (one valley), at a point near k = (0.43, −0.21, 0.35) (6 valleys), at Γ (one valley, 0.09 eV lower) and at a point near k = (0.67, −0.33, 0.31) (2 valleys, 0.14 eV lower). Here k is in the reciprocal axes of the conventional cell. Valleys with a barrier of under 15 meV between them count as one. Where two bands cross, the interpolation can make the crossing look like a valley.", "The sums count the calculated bands' states within 1.2 eV of the band edges, with BoltzTraP2's limit on the Fermi function's argument (fd._FD_XMAX) set to 60. For the second set, our script finds the mean squared velocity at each energy in bins of 0.005 meV, on up to eight randomly shifted k-meshes.", "BoltzTraP2 interpolated the bands from 378 k-points that symmetry leaves distinct, and misses further points near the edges by about 1 meV. The crystal's lattice planes lie up to 9.2 Å apart, so each k-point near a band edge was put on a line of 16 across the zone, at right angles to those planes. As a check, the sums were repeated with lines of half as many, and with a Fourier series that is smoother from one line to the next, each time with other random shifts. That changes the given tables of Seebeck coefficients and conductivities by 3% or less, with a coefficient's size taken as at least 86 μV/K and at most 500.", "The highest power factor is sought among the dopings of 10¹⁷ to 10²¹ per cm³ that give the coefficient the carriers' own sign, and leave the Fermi level within 0.5 eV of the gap. At 300, 600 and 900 K it is still rising at one of those limits."]}, "run_times": {"this_property": ["r²SCAN+SOC single point with band energies, 3 runs (18 atoms, 48 k-points): from 10 s (bands at 23 k-points) to 43 s (bands at 114 k-points) on 16 vCPUs (Intel Xeon), summing to 65 s.", "r²SCAN+SOC single point with band energies, 2 runs (18 atoms, 48 k-points): 35 s (bands at 129 k-points) and 40 s (bands at 130 k-points) on 16 vCPUs (Intel Xeon).", "BoltzTraP2, band interpolation and Boltzmann transport, 3 runs (18 atoms, 19 bands): from 31 s (378 irreducible k-points) to 35 s (250 irreducible k-points) on 4 vCPUs (AMD EPYC), summing to 98 s.", "BoltzTraP2, band interpolation and search for valleys (18 atoms, 19 bands, 125 irreducible k-points): 3 s on 4 vCPUs (Intel Xeon).", "Together these used 44 vCPU-minutes."]}}